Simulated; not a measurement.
{"formula": "Ba4Ir2Ga3", "space_group": "C2/m", "property": "Bader charges", "method": {"name": "r²SCAN, with Bader's analysis of the density", "program": "our DFT code", "known_error": "In our tests on over 100 crystals, our DFT code's and VASP's mean charges of an element differed by 0.01 e in the median, and by about 0.3 e at most, in perchlorates, where our DFT code's match a calculation with all the electrons."}, "notes": ["Sites are numbered by element in the order of the structure's list, and are given only where an element's atoms differ by 0.05 e or more.", "A Bader charge is not an oxidation state: in a salt it's usually smaller, and in an alloy it also counts how the atoms share the space.", "Our own script averages the atoms' charges, and gives any maximum of the density on a bond between two like atoms of a non-metal or metalloid to those atoms.", "The values leave out spin–orbit coupling."], "caution": "Some of these results are doubtful; see the notes after them.", "structure": {"cell": {"a": 17.213, "b": 4.103, "c": 8.025, "beta": 110.91}, "sites": [["Ba", "4i", 0.2252, 0, 0.1832], ["Ba", "4i", 0.4208, 0, 0.5927], ["Ir", "4i", 0.4256, 0, 0.0611], ["Ga", "2a", 0, 0, 0], ["Ga", "4i", 0.0956, 0, 0.7713]], "relaxed_in": "r²SCAN", "starting_structure": "a calculated one from the Alexandria database"}, "values": {"mean_charges_e": null}, "ground_state": {"method": "r²SCAN", "program": "our DFT code", "energy_above_hull_meV_per_atom": 55, "magnetic_order": "ferromagnetic", "kind_of_order_is_decided_in_this_method": false}, "notes_on_the_results": {"notes": ["A run for this analysis departs from the ground state's: a moment differs by 0.60 μB. So one of the two isn't converged, or they are in different states. For that reason its figures, which follow, don't count as the crystal's values.", "Bader charges, in e, as each element's mean: Ba +0.92, Ir −1.42 and Ga −0.28.", "Where an element's atoms differ, their charges by site are: Ba1 +0.87, Ba2 +0.97, Ga1 +0.20 and Ga2 −0.52.", "The atoms' regions have mean volumes, in Å³, of: Ba 33.5, Ir 28.3 and Ga 24.7.", "The remaining notes are on the crystal's structure and ground state.", "The magnetic order is undecided, since no order with opposed spins was tried. DFT often gives a metal weak moments that the real one lacks, so this one's may not be real."]}, "run_times": {"this_property": ["Our DFT code, r²SCAN single point with Bader charges, 2 runs (9 atoms, 405 k-points, spin-polarised): 60 to 85 s each on 16 vCPUs (Intel Xeon)."]}}